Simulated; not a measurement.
{"formula": "LaScCu2", "space_group": "R-3m", "property": "electric field gradients and quadrupole couplings", "method": {"name": "r²SCAN", "program": "dft", "known_error": "In our tests on 74 crystals, 83 quadrupole couplings of various elements lay typically 10% from the measured ones, and within 25% four times in five, though small ones can be far off."}, "notes": ["The gradients are for atoms at rest. Vzz is the tensor's principal value of largest size. A coupling is the size of eQVzz/h, for the isotope's tabulated quadrupole moment Q (Stone, IAEA, INDC(NDS)-0833, 2021)."], "caution": "Some of these results are doubtful; see the notes after them.", "structure": {"cell": {"a": 4.596, "c": 14.325}, "sites": [["La", "3a", 0, 0, 0], ["Sc", "3b", 0, 0, 0.5], ["Cu", "6c", 0, 0, 0.203]], "relaxed_in": "r²SCAN", "starting_structure": "a calculated one from the Alexandria database"}, "values": {"sites": {"La": {"Vzz_1e21_V_per_m2": -1.12, "asymmetry": 0.0, "isotope": "139La", "quadrupole_coupling_size_MHz": 5.6, "highest_NQR_line_MHz": 1.2}, "Sc": {"Vzz_1e21_V_per_m2": 7.97, "asymmetry": 0.0, "isotope": "45Sc", "quadrupole_coupling_size_MHz": 42.4, "highest_NQR_line_MHz": 9.09}, "Cu": {"Vzz_1e21_V_per_m2": 3.77, "asymmetry": 0.0, "Vzz_axis": "along c (towards a neighbouring La)", "isotope": "63Cu", "quadrupole_coupling_size_MHz": 20.0, "highest_NQR_line_MHz": 10.0}}}, "ground_state": {"method": "r²SCAN", "program": "dft", "energy_above_hull_meV_per_atom": 62, "magnetic_order": "none"}, "notes_on_the_results": {"notes": ["By Löwdin's projections, Cu's d orbitals hold 9.68 electrons, and dxy + dx²−y² − (dxz + dyz)/2 − dz² is −0.01, with z along the axis of Vzz. These counts move charge from anions to cations, so they compare only between sites with like neighbours, and to about 0.03 electron. A positive imbalance makes Vzz more positive, but uneven p orbitals, which aren't counted, often outweigh it.", "At La and Sc, a coarser mesh of k-points may change the gradient by up to a quarter, or by 0.04 × 10²¹ V/m² where it is small."]}, "run_times": {"this_property": ["r²SCAN single point with electric field gradients, 2 runs (4 atoms): 19 s (5,488 k-points) and 32 s (12,096 k-points) on 16 vCPUs (AMD EPYC).", "r²SCAN single point (4 atoms, 2,700 k-points): 32 s on 4 vCPUs (Intel Xeon).", "Together these used 16 vCPU-minutes."]}}